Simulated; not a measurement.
{"formula": "TlGa2I3", "space_group": "I4/mmm", "property": "refractive index and optical absorption", "method": {"name": "r²SCAN+rVV10 by independent particles, moved to HSE06's gap, without excitons, local fields, phonons or spin–orbit coupling", "program": "dft", "known_error": "In our tests on 54 crystals with direct gaps over 1.2 eV, it missed the refractive index measured below the gap by 3% on average, while Abbe numbers were about a quarter too high, and absorption near the edge was often only half the measured."}, "notes": ["If p, d or f levels of Tl and I form a band edge, spin–orbit coupling mixes them, which can brighten a weak or forbidden transition, though not one that parity forbids.", "The onsets share the error of HSE06's gap. In our tests on ten halides of Tl or Pb, HSE06 without spin–orbit coupling missed the measured gap by 0.3 eV on average, either way.", "In our tests on five halides of Tl or Pb, HSE06's gap with the coupling was 0.4 to 1.0 eV narrower than the measured one.", "Coordinates of k are in the reciprocal axes of the conventional cell.", "The remaining notes are on the crystal's structure and ground state.", "Without spin–orbit coupling, the gap in r²SCAN+rVV10 of a halide of Tl or Pb is typically about 10% too narrow.", "With spin–orbit coupling a gap in r²SCAN+rVV10 is usually too narrow, so it needn't be nearer the real one than the gap without."], "caution": "Some of these results are doubtful; see the notes after them.", "values": {"refractive_index_at_long_wavelengths": 2.65, "electronic_permittivity": 7.02, "refractive_index_at_589_nm": 3.02, "refractive_index_at_589_nm_by_polarisation": {"across c": 3.01, "along c": 3.03}, "birefringence_at_long_wavelengths": 0.022, "birefringence_at_589_nm": 0.018, "abbe_number": null, "onset_of_direct_absorption_at_1_per_μm_eV": 2.22, "onset_above_band_gap_eV": 0.09, "onset_of_direct_absorption_at_10_per_μm_eV": 3.01, "direct_absorption_at_589_nm_per_μm": 0, "efficiency_of_an_ideal_solar_cell_0.5_μm_thick_by_direct_absorption_percent": 17.1}, "structure": {"cell": {"a": 4.731, "c": 19.975}, "sites": [["Tl", "2a", 0, 0, 0], ["Ga", "4e", 0, 0, 0.3318], ["I", "2b", 0, 0, 0.5], ["I", "4e", 0, 0, 0.1733]], "relaxed_in": "r²SCAN+rVV10", "starting_structure": "a calculated one from the Alexandria database"}, "ground_state": {"method": "r²SCAN+rVV10", "program": "dft", "energy_above_hull_meV_per_atom": 137, "magnetic_order": "none"}, "notes_on_the_results": {"notes": ["Every transition is moved up by 0.34 eV, which makes the least direct gap 2.12 eV, as in HSE06. That is also its band gap.", "The transition across r²SCAN+rVV10's least direct gap, at the zone-boundary point k = (0.5, 0, 0.5), is weak: its Kane energy 2|p|²/m is 0.85 eV, as a mean over polarisations (0.90 across c and 0.76 along c). The first transition at that point whose mean Kane energy is 1 eV or more lies 0.94 eV higher.", "The polarisations' onsets lie close together: their spread, from where one reaches 1 per μm to where all do, is 0.04 eV.", "Up to 9 eV, the mean ε₂, smoothed by 0.1 eV, has peaks of 15 at 4.2 eV and 4.0 at 8.2 eV.", "The mean index rises by 0.3304 from 656 to 486 nm, for an Abbe number of 6.1, which doesn't count, since the crystal absorbs at or near those wavelengths.", "Sunlight (AM1.5G) offers 12.0 mA/cm² above the band gap of 2.12 eV, of which a film 500 nm thick on a mirror, with no reflection at its front, absorbs 10.2. With only the radiative loss of a perfect absorber with that gap, a film's efficiency would be 17.1%.", "Spin–orbit coupling, which is left out, narrows the least direct gap by 0.16 eV, and may move the onsets by as much. The absorption at 589 nm could then be much stronger."]}, "run_times": {"this_property": ["HSE06 single point with band energies (6 atoms, 75 k-points, bands at 1 k-point): 17 s on 16 vCPUs (Intel Xeon).", "r²SCAN+rVV10 single point with independent-particle optics (6 atoms, 72 k-points, 84 bands, k·p interpolation between the k-points): 64 s on 4 vCPUs (Intel Xeon).", "r²SCAN+rVV10 single point with independent-particle optics (6 atoms, 72 k-points, 1 k-point for the optics, 14 empty bands): 31 s on 4 vCPUs (Intel Xeon).", "Together these used 11 vCPU-minutes."]}}